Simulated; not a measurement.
{"formula": "Ca2Cu3Zn4Al", "space_group": "P-4m2", "property": "relaxed structure and formation energy", "method": {"name": "r²SCAN", "program": "dft", "known_error": "On alloys and other crystals with few anions or none in our tests, it missed measured formation enthalpies by 0.05 eV per atom and volumes by 1.5% on average. Its competing phases and elements may have used any of our builds. Put on one zero, their energies agreed within 0.13 meV per atom in nine of ten, but about one magnetic run in fifty ended in another state."}, "notes": ["The hull is built from a list of measured and predicted phases of these elements, in the same method. Most of those were relaxed by a learned potential and then loosely by DFT, which in a few left the potential's cell as it was.", "In our tests the cohesive energies of 22 transition metals missed by 0.4 eV per atom on average, and a compound carries its elements' errors in proportion.", "The states at the Fermi level are averaged over about 0.1 eV.", "A label such as Cu1 counts that element's sites, in the structure's order.", "The formation energy is relative to fcc Ca, fcc Cu, hcp Zn and fcc Al.", "Our list of phases has no other structure of this formula, so none was compared."], "values": {"formation_energy_eV_per_atom": -0.195, "energy_above_hull_meV_per_atom": 86, "cohesive_energy_eV_per_atom": 2.73, "band_gap_eV": 0.0, "states_at_fermi_level_per_eV_per_atom": 0.46, "unenhanced_sommerfeld_coefficient_mJ_per_K2_per_mol_of_atoms": 1.08, "density_g_per_cm3": 5.25, "volume_Å3_per_atom": 17.69, "magnetic_order": "none", "dimensions_of_bonding": 3, "is_polar": false, "nearest_neighbours_Å": {"Cu–Zn": 2.43, "Zn–Al": 2.52, "Ca–Zn": 3.13}, "neighbours": {"Ca": "8 Zn (4 at 3.13 and 4 at 3.31 Å), 6 Cu (4 at 3.15 and 2 at 3.37 Å) and 2 Al at 3.37 Å", "Cu1": "4 Zn at 2.52 Å, 4 Al at 2.90 Å and 4 Ca at 3.37 Å [distorted cuboctahedron]", "Cu2": "5 Zn (1 at 2.43 and 4 at 2.46 Å) and 4 Ca at 3.15 Å", "Zn1 and Zn2": "4 Cu at 2.46 Å, 4 Zn at 2.90 Å and 4 Ca at 3.31 Å [distorted cuboctahedron]", "Zn3": "3 Cu (1 at 2.43 and 2 at 2.52 Å), 2 Al at 2.52 Å and 4 Ca at 3.13 Å", "Al": "4 Zn at 2.52 Å, 4 Cu at 2.90 Å and 4 Ca at 3.37 Å [distorted cuboctahedron]"}, "shortest_distances_of_other_pairs_Å": {"Cu–Cu": 3.99}, "lowest_mixture_of_other_formulas": [{"formula": "Ca2Cu5Zn5", "space_group": "Pmmm", "share_of_atoms": 0.4, "formation_energy_eV_per_atom": -0.22, "structure_is_from": "Alexandria"}, {"formula": "CaZn2", "space_group": "Imma", "share_of_atoms": 0.32, "formation_energy_eV_per_atom": -0.318, "structure_is_from": "the Materials Project"}, {"formula": "CaCu6Al5", "space_group": "Fddd", "share_of_atoms": 0.24, "formation_energy_eV_per_atom": -0.342, "structure_is_by_analogy": true}, {"formula": "CaCu2Zn3", "space_group": "P6/mmm", "share_of_atoms": 0.04, "formation_energy_eV_per_atom": -0.239, "structure_is_from": "Alexandria"}], "energy_above_that_mixture_meV_per_atom": 86}, "structure": {"cell": {"a": 4.097, "c": 10.54}, "sites": [["Ca", "2g", 0, 0.5, 0.2534], ["Cu", "1a", 0, 0, 0], ["Cu", "2g", 0, 0.5, 0.63], ["Zn", "1c", 0.5, 0.5, 0.5], ["Zn", "1d", 0, 0, 0.5], ["Zn", "2g", 0, 0.5, 0.8602], ["Al", "1b", 0.5, 0.5, 0]], "relaxed_in": "r²SCAN", "before_relaxation": {"source": "a calculated one from the Alexandria database", "space_group": "P-4m2", "cell": {"a": 3.998, "c": 11.383}, "sites": [["Ca", "2g", 0, 0.5, 0.2552], ["Cu", "1a", 0, 0, 0], ["Cu", "2g", 0, 0.5, 0.6382], ["Zn", "1c", 0.5, 0.5, 0.5], ["Zn", "1d", 0, 0, 0.5], ["Zn", "2g", 0, 0.5, 0.8553], ["Al", "1b", 0.5, 0.5, 0]]}}, "notes_on_the_results": {"notes": ["DFT reaches this structure both by itself and after a learned potential has taken the relaxation's first steps. No distortion of lower symmetry was looked for, except any that an order of spins or orbitals brings, so the crystal may be unstable against one.", "No lower state came from starting with parallel spins."]}, "run_times": {"relaxation_and_ground_state": ["The learned potential PET-MAD, first guess at the structure, which DFT may not use (10 atoms): 10 s on 4 vCPUs (AMD EPYC).", "r²SCAN single point, 6 runs (10 atoms): from 16 s (196 k-points, light settings) to 36 s (486 k-points) on 4 vCPUs (Intel Xeon), summing to 2.7 min.", "r²SCAN relaxation (10 atoms, 256 k-points, 6 steps): 15 s on 16 vCPUs (Intel Xeon).", "r²SCAN relaxation, 2 runs (10 atoms, 100 k-points): 12 s (2 steps) and 40 s (10 steps) on 4 vCPUs (Intel Xeon).", "r²SCAN single point with band energies (10 atoms, 256 k-points, bands at 126 k-points): 20 s on 16 vCPUs (Intel Xeon).", "Together these used 24 vCPU-minutes."]}}